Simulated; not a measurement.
{"formula": "AgF", "space_group": "Fm-3m", "property": "the band gap as a Kohn–Sham gap plus an explicit derivative discontinuity", "method": {"name": "the GLLB-SC potential, starting from the crystal as relaxed in r²SCAN", "program": "GPAW 26.7.0", "run_in": "GLLB-SC", "in_general": "Kuisma and colleagues' potential (2010) models exact exchange, and jumps when an electron is added. It runs self-consistently on the ground state's structure, in any antiferromagnetic order, without spin–orbit coupling. Against measured gaps (Tran and Blaha's list, 2017), at measured cells, ours err by 0.35 eV without bias for 29 common s–p semiconductors. They average 0.8 eV too high for 19 wide-gap insulators, and 0.9 too low for four copper(I) compounds. GPAW gives the levels and the discontinuity, and our own scripts find the band edges. Any check in JDFTx uses pseudopotentials from an atomic solver of our own, since it can't read GPAW's files."}, "structure": {"cell": {"a": 4.921}, "sites": [["Ag", "4a", 0, 0, 0], ["F", "4b", 0.5, 0.5, 0.5]], "relaxed_in": "r²SCAN", "starting_structure": "a measured one from the Crystallography Open Database"}, "values": {"band_gap_in_GLLB-SC_in_eV": 0.92, "excess_of_the_least_direct_gap_over_the_band_gap_in_GLLB-SC_in_eV": 1.56}, "notes_on_the_results": {"notes": ["Band gap in GLLB-SC, by GPAW, on the structure that r²SCAN gave: 0.92 eV, indirect, from L to Γ. The least direct gap is 2.48 eV, at a point near k = (0.06, 0, 0). Here k is in the reciprocal axes of the conventional cell.", "The Kohn–Sham levels lie 0.57 eV apart, and the derivative discontinuity raises the empty ones by 0.35 eV.", "Band gap in r²SCAN itself, by our DFT code in the ground state: none, or under 0.05 eV, as the valence and conduction bands touch or nearly do. The valence bands' top is at L, and the conduction bands' bottom at Γ."]}, "run_times": {"this_calculation": ["GPAW, GLLB-SC ground state and band-edge search (2 atoms, 9×9×9 k-mesh): 21 s on 16 vCPUs (AMD EPYC)."]}}